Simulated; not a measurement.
{"formula": "AlP3N3HBr4Cl6", "space_group": "P-1", "property": "effective masses", "method": {"name": "r²SCAN+rVV10 without spin–orbit coupling or phonons, as the bare bands' conductivity masses, averaged over each edge's carriers at 300 K", "program": "The DFT code and BoltzTraP2 26.3.1"}, "notes": ["A carrier's mass is the harmonic mean over directions.", "The distance to the next band is the least at one k-point, among the states within 0.1 eV of the edge.", "A density-of-states mass gives the effective density of states at 300 K, and can lie under the conductivity mass where a band isn't parabolic.", "Values are capped at 50 mₑ. A heavier mass is only rough, and the interpolation's noise can make it far too light.", "Coordinates of k are in the reciprocal axes of the conventional cell.", "The remaining notes are on the crystal's structure and ground state.", "In a crystal of molecules, the gap in r²SCAN+rVV10 was typically 35 to 45% narrower than by G₀W₀ in our tests."], "caution": "The crystal's structure or ground state is in some doubt; see the notes after the results.", "structure": {"cell": {"a": 7.617, "b": 9.842, "c": 12.335, "alpha": 84.59, "beta": 85.08, "gamma": 73.24}, "sites": [["Al", "2i", 0.1982, 0.2483, 0.1743], ["P", "2i", 0.1395, 0.2451, 0.6849], ["P", "2i", 0.4044, 0.3533, 0.7846], ["P", "2i", 0.4832, 0.2356, 0.582], ["N", "2i", 0.1998, 0.3255, 0.7821], ["N", "2i", 0.3031, 0.1845, 0.6023], ["N", "2i", 0.4804, 0.6753, 0.3259], ["H", "2i", 0.0967, 0.3744, 0.8377], ["Br", "2i", 0.029, 0.2573, 0.3394], ["Br", "2i", 0.0733, 0.1482, 0.05], ["Br", "2i", 0.1875, 0.4795, 0.1039], ["Br", "2i", 0.5013, 0.123, 0.1952], ["Cl", "2i", 0.0346, 0.0965, 0.7564], ["Cl", "2i", 0.07, 0.6148, 0.3844], ["Cl", "2i", 0.3039, 0.9324, 0.44], ["Cl", "2i", 0.3556, 0.5512, 0.8214], ["Cl", "2i", 0.5315, 0.2359, 0.9091], ["Cl", "2i", 0.5227, 0.6495, 0.5603]], "relaxed_in": "r²SCAN+rVV10", "starting_structure": "a calculated one from the Materials Cloud three-dimensional crystals database, as copied in the data set Massive Atomic Diversity"}, "values": {"electron_mass_mₑ": 27, "electron_masses_by_direction_mₑ": {"at 2° from [11−1]": 13, "at 8° from [111]": "over 50", "at 14° from [1−10]": "over 50"}, "electron_density_of_states_mass_mₑ": 13, "effective_density_of_conduction_states_at_300_K_per_cm3": 1.2e+21, "conduction_bottom_at": "zone-boundary point k = (0, 0.5, 0.5)", "distance_to_the_next_conduction_band_eV": 0.0, "hole_mass_mₑ": "over 50", "hole_masses_by_direction_mₑ": {"at 12° from the normal to the bc plane": "over 50", "at 15° from [111]": "over 50", "at 3° from [01−1]": "over 50"}, "hole_density_of_states_mass_mₑ": 16, "effective_density_of_valence_states_at_300_K_per_cm3": 1.6e+21, "valence_top_at": "zone-boundary point k = (0, 0, 0.5)", "distance_to_the_next_valence_band_eV": 0.04}, "ground_state": {"method": "r²SCAN+rVV10", "program": "dft", "energy_above_hull_meV_per_atom": 13, "magnetic_order": "none"}, "notes_on_the_results": {"notes": ["The conduction band comes within 0.02 eV of its bottom at a point near k = (0.08, 0.24, 0.39) too.", "Electrons, whose edge lies at the zone-boundary point k = (0, 0.5, 0.5): 13.4 mₑ at 2° from [11−1], 52 at 8° from [111] and 60 at 14° from [1−10], with a harmonic mean of 27.1. Their band comes within 0.02 eV of that edge at a point near k = (0.08, 0.24, 0.39), where the gap counts as direct. Their density-of-states mass, with all bands and valleys, is 13.4 mₑ. At the edge's own wavevector, the next band lies 0.08 eV higher. Among the states within 0.1 eV of the edge, that vertical distance falls to zero.", "The valence band comes within 0.02 eV of its top at a point near k = (0.08, 0.24, 0.39) too.", "Holes, whose edge lies at the zone-boundary point k = (0, 0, 0.5): 66 mₑ at 12° from the normal to the bc plane, 190 at 15° from [111] and 340 at 3° from [01−1], with a harmonic mean of 130. Their band comes within 0.02 eV of that edge at a point near k = (0.08, 0.24, 0.39), where the gap counts as direct. Their density-of-states mass, with all bands and valleys, is 15.7 mₑ. At the edge's own wavevector, the next band lies 0.10 eV lower. Among the states within 0.1 eV of the edge, that vertical distance falls to about 0.04 eV.", "The interpolation failed our checks on a uniform k-mesh of 72 points, so these masses are from one of 192, with any finer points near the band edges.", "The remaining notes are on the crystal's structure and ground state.", "The crystal's relaxation moved far from the starting structure."], "on_the_method": {"known_error": "We have no test on crystals of molecules or on bands as narrow as its electrons' and holes', whose masses depend strongly on the functional, and whose real carriers often hop as small polarons."}}, "run_times": {"this_property": ["r²SCAN+rVV10 single point with band energies, 11 runs (36 atoms, 12 k-points): from 12 s (bands at 1 k-point) to 82 s (bands at 320 k-points) on 16 vCPUs, summing to 8.3 min.", "BoltzTraP2, band interpolation and Boltzmann transport, 2 runs (36 atoms, 11 bands): 4 s (151 irreducible k-points) and 11 s (913 irreducible k-points) on 4 vCPUs (AMD EPYC).", "Together these used 2.2 vCPU-hours."]}}